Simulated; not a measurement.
{"formula": "La3YCu4", "space_group": "P4/mmm", "property": "plasma frequency and Fermi velocity", "method": {"name": "r²SCAN", "program": "The DFT code and BoltzTraP2 26.3.1", "known_error": "In our tests on 28 metals, its plasma frequencies missed the measured ones by 13% in the median and were mostly too high, most of all in the magnets Fe and FeSn, at 1.7 and 2.6 times the measured."}, "notes": ["BoltzTraP2 interpolated the bands from 128 irreducible k-points. The sums over the Fermi surface are at 300 K, without spin–orbit coupling. The plasma frequency is Drude's, unscreened. All electrons are taken to have one mean free path λ, which isn't calculated. Correlations that make electrons heavier are left out."], "values": {"plasma_frequency_eV": 4.85, "rms_fermi_velocity_1e5_m_per_s": 5.61, "resistivity_times_mean_free_path_1e-16_ohm_m2": 12.3, "lowest_plasma_frequency_eV": 4.07, "highest_plasma_frequency_eV": 5.19, "resistivity_times_mean_free_path_along_best_axis_1e-16_ohm_m2": 10.8, "resistivity_times_mean_free_path_along_worst_axis_1e-16_ohm_m2": 16.8}, "structure": {"cell": {"a": 3.591, "c": 14.461}, "sites": [["La", "1a", 0, 0, 0], ["La", "2g", 0, 0, 0.2557], ["Y", "1b", 0, 0, 0.5], ["Cu", "2h", 0.5, 0.5, 0.1274], ["Cu", "2h", 0.5, 0.5, 0.3923]], "relaxed_in": "r²SCAN", "starting_structure": "a calculated one from the Alexandria database"}, "ground_state": {"method": "r²SCAN", "program": "dft", "energy_above_hull_meV_per_atom": 49, "magnetic_order": "none"}, "notes_on_the_results": {"notes": ["The plasma frequency is 5.19 eV in the ab plane and 4.07 along c, with a root mean square of 4.85. On their own k-mesh, these sums have 0.67 states per eV and atom at the Fermi level.", "The resistivity times λ is 10.8 × 10⁻¹⁶ Ω m² in the ab plane and 16.8 along c, with a harmonic mean of 12.3."]}, "run_times": {"this_property": ["r²SCAN single point with band energies, 2 runs (8 atoms, 256 k-points): 19 s (bands at 56 k-points) and 21 s (bands at 128 k-points) on 4 vCPUs (AMD EPYC).", "r²SCAN single point with band energies (8 atoms, 256 k-points, bands at 320 k-points): 16 s on 16 vCPUs (AMD EPYC).", "BoltzTraP2, band interpolation and Boltzmann transport, 2 runs (8 atoms, 8 bands): 5 s (56 irreducible k-points) and 5 s (128 irreducible k-points) on 4 vCPUs (AMD EPYC).", "Together these used 7.6 vCPU-minutes."]}}